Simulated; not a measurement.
{"series": "Responses to fields and strains: HfO2 with 2n Sc on cation sites and n Mo on cation sites, in a cell of 32 formula units, stress-free", "what_changes": "the number n", "about": "These values are gathered from the members' own records, and the series may have further members that aren't given here. A pair of members is compared in the methods that have both. The methods disagree on it if two put it in opposite orders, each by more than any stated margin, and it's otherwise too close to tell if one is within that margin. Signs are counted likewise. A percentage is null where the mean size is within the margin. Agreement between methods doesn't show that they're right.", "quantities": [{"quantity": "the polar phase's mean static permittivity", "methods_and_checks": ["DFT, for one domain at 0 K, from structures that the learned potential PET-MAD proposed. Each functional has its own relaxations. Against measurements, the static permittivity of stress-free cells in r²SCAN+rVV10 had errors of −31 to +145% (8 values) in HfO2 and its alloys and −11 to +27% (6 values) in ZrO2 and its alloys."], "members": [{"member": "n = 0 (Hf32O64)", "r²SCAN+rVV10": 20.9, "r²SCAN": 21.6, "PBEsol": 22.3, "LDA": 21.1, "HSE06": 20.8}, {"member": "n = 1 (Hf29Sc2MoO64)", "r²SCAN+rVV10": 22.1, "r²SCAN": 23.0, "PBEsol": 23.6, "LDA": 22.2, "HSE06": 22.4}, {"member": "n = 2 (Hf26Sc4Mo2O64)", "r²SCAN+rVV10": 22.7, "r²SCAN": 23.5, "PBEsol": 24.3, "LDA": 22.9, "HSE06": 22.9}], "agreement": {"margin": 0.2, "all methods": {"on_each_member's_sign": {"agree": 3, "disagree": 0}, "on_each_pair's_order": {"agree": 3, "disagree": 0}}, "r²SCAN against r²SCAN+rVV10": {"on_each_member's_sign": {"agree": 3, "disagree": 0}, "on_each_pair's_order": {"agree": 3, "disagree": 0}, "mean_difference": 0.8, "mean_absolute_difference_as_percent_of_the_mean_size": 3.7, "mean_absolute_difference_in_changes_between_members_as_percent_of_their_mean_size": 11.1}, "PBEsol against r²SCAN+rVV10": {"on_each_member's_sign": {"agree": 3, "disagree": 0}, "on_each_pair's_order": {"agree": 3, "disagree": 0}, "mean_difference": 1.5, "mean_absolute_difference_as_percent_of_the_mean_size": 6.8, "mean_absolute_difference_in_changes_between_members_as_percent_of_their_mean_size": 11.1}, "LDA against r²SCAN+rVV10": {"on_each_member's_sign": {"agree": 3, "disagree": 0}, "on_each_pair's_order": {"agree": 3, "disagree": 0}, "mean_difference": 0.167, "mean_absolute_difference_as_percent_of_the_mean_size": 0.8, "mean_absolute_difference_in_changes_between_members_as_percent_of_their_mean_size": 5.6}, "HSE06 against r²SCAN+rVV10": {"on_each_member's_sign": {"agree": 3, "disagree": 0}, "on_each_pair's_order": {"agree": 3, "disagree": 0}, "mean_difference": 0.133, "mean_absolute_difference_as_percent_of_the_mean_size": 0.9, "mean_absolute_difference_in_changes_between_members_as_percent_of_their_mean_size": 22.2}}}, {"quantity": "the polar phase's e33, in C/m²", "methods_and_checks": ["DFT, for one domain at 0 K, from structures that the learned potential PET-MAD proposed. Each functional has its own relaxations. Signs are for an axis along the polarisation, as counted from the fluorite structure. This quantity wasn't checked against measurements in HfO2 or ZrO2."], "members": [{"member": "n = 0 (Hf32O64)", "r²SCAN+rVV10": -1.4, "r²SCAN": -1.27, "PBEsol": -1.34, "LDA": -1.47, "HSE06": -1.3}, {"member": "n = 1 (Hf29Sc2MoO64)", "r²SCAN+rVV10": -1.49, "r²SCAN": -1.44, "PBEsol": -1.44, "LDA": -1.53, "HSE06": -1.57}, {"member": "n = 2 (Hf26Sc4Mo2O64)", "r²SCAN+rVV10": -1.62, "r²SCAN": -1.6, "PBEsol": -1.57, "LDA": -1.65, "HSE06": -1.75}], "agreement": {"margin": 0.015, "all methods": {"on_each_member's_sign": {"agree": 3, "disagree": 0}, "on_each_pair's_order": {"agree": 3, "disagree": 0}}, "r²SCAN against r²SCAN+rVV10": {"on_each_member's_sign": {"agree": 3, "disagree": 0}, "on_each_pair's_order": {"agree": 3, "disagree": 0}, "mean_difference": 0.0667, "mean_absolute_difference_as_percent_of_the_mean_size": 4.4, "mean_absolute_difference_in_changes_between_members_as_percent_of_their_mean_size": 50.0}, "PBEsol against r²SCAN+rVV10": {"on_each_member's_sign": {"agree": 3, "disagree": 0}, "on_each_pair's_order": {"agree": 3, "disagree": 0}, "mean_difference": 0.0533, "mean_absolute_difference_as_percent_of_the_mean_size": 3.5, "mean_absolute_difference_in_changes_between_members_as_percent_of_their_mean_size": 4.5}, "LDA against r²SCAN+rVV10": {"on_each_member's_sign": {"agree": 3, "disagree": 0}, "on_each_pair's_order": {"agree": 3, "disagree": 0}, "mean_difference": -0.0467, "mean_absolute_difference_as_percent_of_the_mean_size": 3.1, "mean_absolute_difference_in_changes_between_members_as_percent_of_their_mean_size": 18.2}, "HSE06 against r²SCAN+rVV10": {"on_each_member's_sign": {"agree": 3, "disagree": 0}, "on_each_pair's_order": {"agree": 3, "disagree": 0}, "mean_difference": -0.0367, "mean_absolute_difference_as_percent_of_the_mean_size": 6.9, "mean_absolute_difference_in_changes_between_members_as_percent_of_their_mean_size": 104.5}}}, {"quantity": "the polar phase's d33 with its plane clamped, in pm/V", "methods_and_checks": ["DFT, for one domain at 0 K, from structures that the learned potential PET-MAD proposed. Each functional has its own relaxations. Signs are for an axis along the polarisation, as counted from the fluorite structure. This quantity wasn't checked against measurements in HfO2 or ZrO2."], "members": [{"member": "n = 0 (Hf32O64)", "r²SCAN+rVV10": -3.42, "r²SCAN": -3.1, "PBEsol": -3.42, "LDA": -3.64, "HSE06": -3.11}, {"member": "n = 1 (Hf29Sc2MoO64)", "r²SCAN+rVV10": -3.77, "r²SCAN": -3.65, "PBEsol": -3.82, "LDA": -3.88, "HSE06": -3.96}, {"member": "n = 2 (Hf26Sc4Mo2O64)", "r²SCAN+rVV10": -4.25, "r²SCAN": -4.22, "PBEsol": -4.31, "LDA": -4.32, "HSE06": -4.71}], "agreement": {"margin": 0.05, "all methods": {"on_each_member's_sign": {"agree": 3, "disagree": 0}, "on_each_pair's_order": {"agree": 3, "disagree": 0}}, "r²SCAN against r²SCAN+rVV10": {"on_each_member's_sign": {"agree": 3, "disagree": 0}, "on_each_pair's_order": {"agree": 3, "disagree": 0}, "mean_difference": 0.157, "mean_absolute_difference_as_percent_of_the_mean_size": 4.1, "mean_absolute_difference_in_changes_between_members_as_percent_of_their_mean_size": 34.9}, "PBEsol against r²SCAN+rVV10": {"on_each_member's_sign": {"agree": 3, "disagree": 0}, "on_each_pair's_order": {"agree": 3, "disagree": 0}, "mean_difference": -0.0367, "mean_absolute_difference_as_percent_of_the_mean_size": 1.0, "mean_absolute_difference_in_changes_between_members_as_percent_of_their_mean_size": 7.2}, "LDA against r²SCAN+rVV10": {"on_each_member's_sign": {"agree": 3, "disagree": 0}, "on_each_pair's_order": {"agree": 3, "disagree": 0}, "mean_difference": -0.133, "mean_absolute_difference_as_percent_of_the_mean_size": 3.5, "mean_absolute_difference_in_changes_between_members_as_percent_of_their_mean_size": 18.1}, "HSE06 against r²SCAN+rVV10": {"on_each_member's_sign": {"agree": 3, "disagree": 0}, "on_each_pair's_order": {"agree": 3, "disagree": 0}, "mean_difference": -0.113, "mean_absolute_difference_as_percent_of_the_mean_size": 8.4, "mean_absolute_difference_in_changes_between_members_as_percent_of_their_mean_size": 92.8}}}, {"quantity": "the tetragonal phase's mean static permittivity", "methods_and_checks": ["DFT, for one domain at 0 K, from structures that the learned potential PET-MAD proposed. Each functional has its own relaxations. Against measurements, the static permittivity of stress-free cells in r²SCAN+rVV10 had errors of −31 to +145% (8 values) in HfO2 and its alloys and −11 to +27% (6 values) in ZrO2 and its alloys."], "members": [{"member": "n = 0 (Hf32O64)", "r²SCAN+rVV10": 79.6, "r²SCAN": 122.1, "PBEsol": 85.4, "LDA": 56.2, "HSE06": 81.3}, {"member": "n = 1 (Hf29Sc2MoO64)", "note": "In r²SCAN and HSE06 the tetragonal cell has distorted with the cell's own period, and only 69% of the Hf and Zr that could have eight bonds keep them. That can halve its permittivity. The other methods are in a less distorted form.", "r²SCAN+rVV10": 57.6, "r²SCAN": 46.6, "PBEsol": 62.4, "LDA": 47.3, "HSE06": 41.4}, {"member": "n = 2 (Hf26Sc4Mo2O64)", "note": "In every method the tetragonal cell has distorted with the cell's own period, and only 42 to 46% of the Hf and Zr that could have eight bonds keep them. That can halve its permittivity.", "r²SCAN+rVV10": 31.7, "r²SCAN": 32.9, "PBEsol": 33.0, "LDA": 31.6, "HSE06": 31.1}], "agreement": {"margin": 0.6, "all methods": {"on_each_member's_sign": {"agree": 3, "disagree": 0}, "on_each_pair's_order": {"agree": 3, "disagree": 0}}, "r²SCAN against r²SCAN+rVV10": {"on_each_member's_sign": {"agree": 3, "disagree": 0}, "on_each_pair's_order": {"agree": 3, "disagree": 0}, "mean_difference": 10.9, "mean_absolute_difference_as_percent_of_the_mean_size": 32.4, "mean_absolute_difference_in_changes_between_members_as_percent_of_their_mean_size": 111.7}, "PBEsol against r²SCAN+rVV10": {"on_each_member's_sign": {"agree": 3, "disagree": 0}, "on_each_pair's_order": {"agree": 3, "disagree": 0}, "mean_difference": 3.97, "mean_absolute_difference_as_percent_of_the_mean_size": 7.0, "mean_absolute_difference_in_changes_between_members_as_percent_of_their_mean_size": 9.4}, "LDA against r²SCAN+rVV10": {"on_each_member's_sign": {"agree": 3, "disagree": 0}, "on_each_pair's_order": {"agree": 3, "disagree": 0}, "mean_difference": -11.3, "mean_absolute_difference_as_percent_of_the_mean_size": 20.0, "mean_absolute_difference_in_changes_between_members_as_percent_of_their_mean_size": 48.6}, "HSE06 against r²SCAN+rVV10": {"on_each_member's_sign": {"agree": 3, "disagree": 0}, "on_each_pair's_order": {"agree": 3, "disagree": 0}, "mean_difference": -5.03, "mean_absolute_difference_as_percent_of_the_mean_size": 11.0, "mean_absolute_difference_in_changes_between_members_as_percent_of_their_mean_size": 37.4}}}, {"quantity": "the monoclinic phase's mean static permittivity", "methods_and_checks": ["DFT, for one domain at 0 K, from structures that the learned potential PET-MAD proposed. Each functional has its own relaxations. Against measurements, the static permittivity of stress-free cells in r²SCAN+rVV10 had errors of −31 to +145% (8 values) in HfO2 and its alloys and −11 to +27% (6 values) in ZrO2 and its alloys."], "members": [{"member": "n = 0 (Hf32O64)", "r²SCAN+rVV10": 17.3, "r²SCAN": 17.6, "PBEsol": 18.2, "LDA": 17.5, "HSE06": 17.0}, {"member": "n = 1 (Hf29Sc2MoO64)", "r²SCAN+rVV10": 18.1, "r²SCAN": 18.4, "PBEsol": 19.1, "LDA": 18.2, "HSE06": 17.8}, {"member": "n = 2 (Hf26Sc4Mo2O64)", "r²SCAN+rVV10": 18.9, "r²SCAN": 19.4, "PBEsol": 20.0, "LDA": 19.1, "HSE06": 18.8}], "agreement": {"margin": 0.2, "all methods": {"on_each_member's_sign": {"agree": 3, "disagree": 0}, "on_each_pair's_order": {"agree": 3, "disagree": 0}}, "r²SCAN against r²SCAN+rVV10": {"on_each_member's_sign": {"agree": 3, "disagree": 0}, "on_each_pair's_order": {"agree": 3, "disagree": 0}, "mean_difference": 0.367, "mean_absolute_difference_as_percent_of_the_mean_size": 2.0, "mean_absolute_difference_in_changes_between_members_as_percent_of_their_mean_size": 12.5}, "PBEsol against r²SCAN+rVV10": {"on_each_member's_sign": {"agree": 3, "disagree": 0}, "on_each_pair's_order": {"agree": 3, "disagree": 0}, "mean_difference": 1.0, "mean_absolute_difference_as_percent_of_the_mean_size": 5.5, "mean_absolute_difference_in_changes_between_members_as_percent_of_their_mean_size": 12.5}, "LDA against r²SCAN+rVV10": {"on_each_member's_sign": {"agree": 3, "disagree": 0}, "on_each_pair's_order": {"agree": 3, "disagree": 0}, "mean_difference": 0.167, "mean_absolute_difference_as_percent_of_the_mean_size": 0.9, "mean_absolute_difference_in_changes_between_members_as_percent_of_their_mean_size": 6.3}, "HSE06 against r²SCAN+rVV10": {"on_each_member's_sign": {"agree": 3, "disagree": 0}, "on_each_pair's_order": {"agree": 3, "disagree": 0}, "mean_difference": -0.233, "mean_absolute_difference_as_percent_of_the_mean_size": 1.3, "mean_absolute_difference_in_changes_between_members_as_percent_of_their_mean_size": 12.5}}}]}